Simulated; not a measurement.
{"formula": "C10H22N4S2", "space_group": "P2_1/c", "property": "Bader charges", "method": {"name": "r²SCAN+rVV10, with Bader's analysis of the density", "program": "our DFT code", "known_error": "In our tests on over 100 crystals, our DFT code's and VASP's mean charges of an element differed by 0.01 e in the median, and by about 0.3 e at most, in perchlorates, where our DFT code's match a calculation with all the electrons."}, "notes": ["Sites are numbered by element in the order of the structure's list, and are given only where an element's atoms differ by 0.05 e or more.", "A Bader charge is not an oxidation state: in a salt it's usually smaller, and in an alloy it also counts how the atoms share the space.", "Our own script averages the atoms' charges, and gives any maximum of the density on a bond between two like atoms of a non-metal or metalloid to those atoms.", "The remaining notes are on the crystal's structure and ground state.", "In a crystal of molecules, the gap in r²SCAN+rVV10 was typically 35 to 45% narrower than by G₀W₀ in our tests."], "values": {"mean_charges_e": {"C": 0.27, "H": 0.09, "N": -1.22, "S": 0.1}, "charges_of_unlike_sites_e": {"C1": 0.23, "C2": 0.49, "C3": 0.21, "C4": 0.2, "C5": 0.21, "N1": -1.03, "N2": -1.41}, "mean_basin_volumes_Å3": {"C": 9.4, "H": 5.7, "N": 13.9, "S": 31.1}}, "structure": {"cell": {"a": 8.872, "b": 7.723, "c": 12.696, "beta": 125.59}, "sites": [["C", "4e", 0.0398, 0.0799, 0.4902], ["C", "4e", 0.136, 0.537, 0.6997], ["C", "4e", 0.3083, 0.2473, 0.5503], ["C", "4e", 0.3228, 0.0736, 0.7168], ["C", "4e", 0.3268, 0.5671, 0.0461], ["H", "4e", -0.002, 0.198, 0.5139], ["H", "4e", 0.0011, 0.089, 0.3916], ["H", "4e", 0.2476, 0.253, 0.4471], ["H", "4e", 0.2538, 0.174, 0.7346], ["H", "4e", 0.2562, 0.1455, 0.0764], ["H", "4e", 0.2682, 0.5631, 0.9433], ["H", "4e", 0.2914, 0.6878, 0.0711], ["H", "4e", 0.2936, 0.5538, 0.2375], ["H", "4e", 0.4591, 0.2471, 0.6091], ["H", "4e", 0.4718, 0.0951, 0.7721], ["H", "4e", 0.4766, 0.5496, 0.1053], ["N", "4e", 0.2486, 0.0808, 0.5764], ["N", "4e", 0.2541, 0.6308, 0.7182], ["S", "4e", 0.0238, 0.5954, 0.3228]], "relaxed_in": "r²SCAN+rVV10", "starting_structure": "a measured one from the Crystallography Open Database"}, "ground_state": {"method": "r²SCAN+rVV10", "program": "our DFT code", "energy_above_hull_meV_per_atom": 170, "magnetic_order": "none"}, "notes_on_the_results": {"notes": ["The basins leave out 5% of the cell, where the density is under 0.001 electrons per bohr³.", "The remaining notes are on the crystal's structure and ground state.", "Its volume ends 5% smaller than in the measured structure from which it began. The calculation leaves out thermal and zero-point expansion."]}, "run_times": {"this_property": ["Our DFT code, r²SCAN+rVV10 single point with Bader charges (76 atoms, 60 k-points): 30 s on 16 vCPUs (Intel Xeon)."]}}